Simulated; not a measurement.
{"formula": "Ag3AsS4", "space_group": "I-42m", "property": "Raman spectrum", "method": {"name": "harmonic modes at Γ, from force constants, Born charges and Raman tensors by perturbation theory in r²SCAN, with Placzek's formula for a powder's areas at 532 nm and 300 K, off resonance", "program": "The DFT code, with our own scripts for the modes, their symmetries and their areas", "known_error": "In our tests on 40 insulators, half of 110 measured Raman lines were met within 1.4%, and nine in ten within 7%; the line of largest area was the one that is measured strongest in 8 of 10 crystals (whose spectra we took from memory), and no efficiency was set against a measured one."}, "notes": ["Strongest means of largest area. Widths aren't calculated, and a narrow line may stand taller.", "A mode whose frequency is imaginary or zero has no Raman strength.", "Only a few kinds of bond are examined in naming a mode's motion, so it may also stretch others.", "A negative frequency is an imaginary one.", "The remaining notes are on the crystal's structure and ground state.", "r²SCAN puts Cu's and Ag's filled d levels too high, so such a compound's gap is typically 0.6 to 1.1 eV too narrow, and can close."], "caution": "Some of these results are doubtful; see the notes after them.", "structure": {"cell": {"a": 5.726, "c": 11.098}, "sites": [["Ag", "2a", 0, 0, 0], ["Ag", "4d", 0, 0.5, 0.25], ["As", "2b", 0, 0, 0.5], ["S", "8i", 0.222, 0.222, 0.3851]], "relaxed_in": "r²SCAN", "starting_structure": "a calculated one from the Open Quantum Materials Database"}, "values": {"lines_allowed_by_symmetry": 14, "strongest_line_cm-1": 341, "strongest_line_percent_of_area": 68, "strongest_line_efficiency_1e-9_per_cm_per_sr": 61000, "total_efficiency_1e-9_per_cm_per_sr": 90000, "lines": [{"frequency_cm-1": -7, "symmetry": "E", "area_percent_of_strongest": null, "kinetic_energy_and_motion": "Ag 86%"}, {"frequency_cm-1": 45, "symmetry": "B1", "area_percent_of_strongest": null, "kinetic_energy_and_motion": "Ag 91%"}, {"frequency_cm-1": 57, "symmetry": "B2", "area_percent_of_strongest": 4, "kinetic_energy_and_motion": "Ag 86%"}, {"frequency_cm-1": 62, "symmetry": "E", "area_percent_of_strongest": "<1", "kinetic_energy_and_motion": "Ag 85%"}, {"frequency_cm-1": 117, "symmetry": "E", "area_percent_of_strongest": 2, "kinetic_energy_and_motion": "Ag 48%, As 27%, S 25%"}, {"frequency_cm-1": 133, "symmetry": "B2", "area_percent_of_strongest": "<1", "kinetic_energy_and_motion": "Ag 48%, As 28%, S 23%"}, {"frequency_cm-1": 209, "symmetry": "E", "area_percent_of_strongest": "<1", "kinetic_energy_and_motion": "S 86%; turns AsS₄ groups"}, {"frequency_cm-1": 220, "symmetry": "B2", "area_percent_of_strongest": 8, "kinetic_energy_and_motion": "S 83%; bends AsS₄ groups"}, {"frequency_cm-1": 228, "symmetry": "E", "area_percent_of_strongest": 23, "kinetic_energy_and_motion": "S 78%, As 16%; bends AsS₄ groups"}, {"frequency_cm-1": 240, "symmetry": "A1", "area_percent_of_strongest": 2, "kinetic_energy_and_motion": "S 100%; bends AsS₄ groups"}, {"frequency_cm-1": 269, "symmetry": "B1", "area_percent_of_strongest": 3, "kinetic_energy_and_motion": "S 91%; bends AsS₄ groups"}, {"frequency_cm-1": 341, "symmetry": "A1", "area_percent_of_strongest": 100, "kinetic_energy_and_motion": "S 100%; stretches As–S symmetrically"}, {"frequency_cm-1": 357, "symmetry": "E", "area_percent_of_strongest": 3, "kinetic_energy_and_motion": "S 67%, As 33%; stretches As–S antisymmetrically"}, {"frequency_cm-1": 361, "symmetry": "B2", "area_percent_of_strongest": "<1", "kinetic_energy_and_motion": "S 65%, As 35%; stretches As–S antisymmetrically"}], "optical_modes_by_where_symmetry_allows_them": {"Raman": "2A1 + 2B1", "Raman and infrared": "4B2 + 6E", "neither Raman nor infrared": "A2"}, "mean_electronic_permittivity": 8.03}, "ground_state": {"method": "r²SCAN", "program": "dft", "energy_above_hull_meV_per_atom": 10, "magnetic_order": "none"}, "notes_on_the_results": {"notes": ["Its lines under 50 cm⁻¹ aren't counted among the strongest, in the shares or in the efficiencies. They lie close to the laser's own line, and their areas go nearly as the inverse square of an unsure frequency. As calculated, and in percent of the strongest line above 50 cm⁻¹, the area is 2 at 45 cm⁻¹.", "In the vibration at 341 cm⁻¹, with the largest move of an atom taken as 0.1 Å, the first-order changes of length include +0.10 Å for As–S (2.20 Å long) and −0.04 Å for Ag–S (2.53 to 2.59 Å long).", "With a least direct gap of only 0.80 eV in r²SCAN, the Raman strengths are rough, and in our test a gap of 1.2 eV gave ZnO the wrong strongest line. They grow fast as a gap narrows, so any error in the gap shows in them, and a laser of 2.33 eV that is near the real gap, or above it, gives other strengths, by resonance.", "The lowest frequency is too near zero to tell whether the crystal would distort, since for such a vibration a real one under 20 cm⁻¹ can't be told from an imaginary one.", "Polar modes are given at their transverse frequencies, with only the Raman area that is scattered within about 15 cm⁻¹ of those. Their longitudinal and oblique waves scatter at other frequencies, up to 381 cm⁻¹, and are left out of the lines, the total and the shares.", "Its harmonic spectrum, by frozen waves, leaves it unsettled whether any mode is imaginary. The lowest came out at 7i cm⁻¹ at Γ.", "The remaining notes are on the crystal's structure and ground state.", "The crystal lies 10 meV per atom above another structure of this formula, a measured one (COD 1509825) in space group Pmn2_1."]}, "run_times": {"this_property": ["r²SCAN DFPT Γ-point phonons, permittivity and Born charges with their ground state (8 atoms, 200 k-points, further k-points of its own for the field's response): 64 s on 16 vCPUs (AMD EPYC).", "r²SCAN DFPT Γ-point phonons with their ground state (8 atoms, 864 k-points): 2.6 min on 16 vCPUs (Intel Xeon).", "r²SCAN DFPT Raman tensors and χ⁽²⁾ with their ground state (8 atoms, 4×4×4 k-mesh, 10×10×10 k-mesh for the density and further k-points of its own for the field's response): 3.0 min on 16 vCPUs (AMD EPYC).", "Together these used 1.8 vCPU-hours."]}}